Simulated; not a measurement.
{"formula": "Y7BBr12", "space_group": "R-3", "property": "Bader charges", "method": {"name": "r²SCAN+rVV10, with Bader's analysis of the density", "program": "our DFT code", "known_error": "In our tests on over 100 crystals, our DFT code's and VASP's mean charges of an element differed by 0.01 e in the median, and by about 0.3 e at most, in perchlorates, where our DFT code's match a calculation with all the electrons."}, "notes": ["Sites are numbered by element in the order of the structure's list, and are given only where an element's atoms differ by 0.05 e or more.", "A Bader charge is not an oxidation state: in a salt it's usually smaller, and in an alloy it also counts how the atoms share the space.", "Our own script averages the atoms' charges, and gives any maximum of the density on a bond between two like atoms of a non-metal or metalloid to those atoms.", "Electrons between the atoms, as in an electride, count as an atom's unless the density has a maximum there.", "The remaining notes are on the crystal's structure and ground state.", "Without a U, r²SCAN+rVV10 can turn an insulating oxide or halide with moments into a metal.", "r²SCAN+rVV10 can give a metal moments that are too large, or that the real one lacks, and can choose the wrong order."], "caution": "The crystal's structure or ground state is in some doubt; see the notes after the results.", "values": {"mean_charges_e": {"Y": 1.73, "B": -2.81, "Br": -0.78}, "charges_of_unlike_sites_e": {"Y1": 1.84, "Y2": 1.72}, "mean_basin_volumes_Å3": {"Y": 16.2, "B": 26.2, "Br": 35.9}}, "structure": {"cell": {"a": 14.318, "c": 9.663}, "sites": [["Y", "3a", 0, 0, 0], ["Y", "18f", 0.0447, 0.1608, 0.3485], ["B", "3b", 0, 0, 0.5], ["Br", "18f", 0.021, 0.5874, 0.164], ["Br", "18f", 0.0523, 0.1874, 0.8419]], "relaxed_in": "r²SCAN+rVV10", "starting_structure": "a calculated one from the Alexandria database"}, "ground_state": {"method": "r²SCAN+rVV10", "program": "our DFT code", "energy_above_hull_meV_per_atom": 1, "magnetic_order": "ferromagnetic", "kind_of_order_is_decided_in_this_method": false}, "notes_on_the_results": {"notes": ["The remaining notes are on the crystal's structure and ground state.", "The magnetic order is undecided, since a rougher run with opposed spins, which are slight within the atomic spheres, ended near or below parallel spins and wasn't followed up."]}, "run_times": {"this_property": ["Our DFT code, r²SCAN+rVV10 single point with Bader charges (20 atoms, 176 k-points, spin-polarised): 54 s on 16 vCPUs (AMD EPYC)."]}}